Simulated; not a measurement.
{"formula": "Ba2PtSi3", "space_group": "Fmmm", "property": "Bader charges", "method": {"name": "r²SCAN, with Bader's analysis of the density", "program": "our DFT code", "known_error": "In our tests on over 100 crystals, our DFT code's and VASP's mean charges of an element differed by 0.01 e in the median, and by about 0.3 e at most, in perchlorates, where our DFT code's match a calculation with all the electrons."}, "notes": ["Sites are numbered by element in the order of the structure's list, and are given only where an element's atoms differ by 0.05 e or more.", "A Bader charge is not an oxidation state: in a salt it's usually smaller, and in an alloy it also counts how the atoms share the space.", "Our own script averages the atoms' charges, and gives any maximum of the density on a bond between two like atoms of a non-metal or metalloid to those atoms.", "Electrons between the atoms, as in an electride, count as an atom's unless the density has a maximum there.", "The values leave out spin–orbit coupling."], "structure": {"cell": {"a": 8.389, "b": 10.077, "c": 14.511}, "sites": [["Ba", "8f", 0.25, 0.25, 0.25], ["Ba", "8h", 0, 0.2475, 0], ["Pt", "8i", 0, 0, 0.167], ["Si", "8i", 0, 0, 0.3329], ["Si", "16n", 0.2494, 0, 0.0837]], "relaxed_in": "r²SCAN", "starting_structure": "a calculated one from the Alexandria database"}, "values": {"mean_charges_e": {"Ba": 1.26, "Pt": -1.51, "Si": -0.34}, "charges_of_unlike_sites_e": {"Ba1": 1.29, "Ba2": 1.23}, "mean_basin_volumes_Å3": {"Ba": 27.0, "Pt": 30.0, "Si": 23.1}}, "ground_state": {"method": "r²SCAN", "program": "our DFT code", "energy_above_hull_meV_per_atom": 14, "magnetic_order": "none"}, "run_times": {"this_property": ["Our DFT code, r²SCAN single point with Bader charges (12 atoms, 288 k-points): 10 s on 16 vCPUs (AMD EPYC)."]}}